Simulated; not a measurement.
{"formula": "Sr3Sn2As4", "space_group": "C2/c", "property": "relaxed structure and formation energy", "method": {"name": "r²SCAN+rVV10", "program": "dft"}, "notes": ["A learned potential took the relaxation's first steps, and DFT finished it. No distortion of lower symmetry was looked for, except any that an order of spins or orbitals brings, so the crystal may be unstable against one.", "The values with spin–orbit coupling rest on a further run, with no atom moved. All the others leave it out.", "The hull is built from a list of measured and predicted phases of these elements, in the same method. Most of those were relaxed by a learned potential and then loosely by DFT, which in a few left the potential's cell as it was.", "A label such as Sr1 counts that element's sites, in the structure's order."], "caution": "Some of these results are doubtful; see the notes after them.", "structure": {"cell": {"a": 9.704, "b": 17.387, "c": 7.518, "beta": 121.9}, "sites": [["Sr", "4e", 0, 0.0615, 0.25], ["Sr", "4e", 0, 0.5619, 0.25], ["Sr", "4e", 0, 0.8159, 0.25], ["Sn", "8f", 0.1655, 0.3252, 0.3452], ["As", "8f", 0.2397, 0.0554, 0.7549], ["As", "8f", 0.2459, 0.1914, 0.2528]], "relaxed_in": "r²SCAN+rVV10", "before_relaxation": {"source": "a guess, made by putting other elements into another crystal's structure, and relaxing or resizing it with learned potentials", "space_group": "C2/c", "cell": {"a": 9.726, "b": 17.467, "c": 7.554, "beta": 122.04}, "sites": [["Sr", "4e", 0, 0.0612, 0.25], ["Sr", "4e", 0, 0.5618, 0.25], ["Sr", "4e", 0, 0.8162, 0.25], ["Sn", "8f", 0.1662, 0.3257, 0.3464], ["As", "8f", 0.2397, 0.0552, 0.7542], ["As", "8f", 0.2453, 0.1922, 0.253]]}}, "values": {"formation_energy_eV_per_atom": -0.958, "energy_above_hull_meV_per_atom": 30, "cohesive_energy_eV_per_atom": 3.74, "band_gap_eV": 0.81, "gap_is_direct": true, "least_direct_gap_eV": 0.81, "density_g_per_cm3": 4.93, "volume_Å3_per_atom": 29.92, "magnetic_order": "none", "formation_energy_with_spin_orbit_eV_per_atom": -0.957, "band_gap_with_spin_orbit_eV": 0.79, "least_direct_gap_with_spin_orbit_eV": 0.79, "dimensions_of_bonding": 3, "is_polar": false, "nearest_neighbours_Å": {"Sn–As": 2.54, "Sr–As": 3.07}, "neighbours": {"Sr1": "6 As (2 at 3.07, 2 at 3.24 and 2 at 3.28 Å) [SrAs₆ octahedron, angles 84 to 97°]", "Sr2": "6 As (2 at 3.21, 2 at 3.26 and 2 at 3.35 Å) [SrAs₆ octahedron, angles 81 to 103°]", "Sr3": "6 As (2 at 3.21, 2 at 3.24 and 2 at 3.29 Å) [SrAs₆ octahedron, angles 84 to 98°]", "Sn": "3 As (1 at 2.54, 1 at 2.66 and 1 at 2.69 Å) and 1 Sn at 2.74 Å [SnAs₃, with angles of 104, 116 and 118°]", "As1": "1 Sn at 2.54 Å and 5 Sr at 3.07 to 3.26 Å", "As2": "2 Sn at 2.66 and 2.69 Å (76° apart) and 4 Sr at 3.24 to 3.35 Å"}, "shortest_distances_of_other_pairs_Å": {"Sr–Sn": 3.64}, "lowest_mixture_of_other_formulas": [{"formula": "Sr5Sn2As6", "space_group": "Pbam", "share_of_atoms": 0.722, "formation_energy_eV_per_atom": -1.099, "structure_is_from": "the Materials Project"}, {"formula": "SrSn2As2", "space_group": "R-3m", "share_of_atoms": 0.278, "formation_energy_eV_per_atom": -0.655, "structure_is_from": "the Materials Project"}], "energy_above_that_mixture_meV_per_atom": 18}, "notes_on_the_results": {"notes": ["Through its 6 As, Sr1 shares edges with 9 Sr and 2 Sn, and corners with 4 Sr (Sr–As–Sr 174 to 177°) and 4 Sn. Through its 6 As, Sr2 shares edges with 9 Sr, and corners with 4 Sr (Sr–As–Sr 174°) and 8 Sn. Through its 6 As, Sr3 shares edges with 8 Sr and 2 Sn, and corners with 4 Sr (Sr–As–Sr 174 to 177°) and 6 Sn. Through its 3 As, Sn shares edges with 2 Sr and 1 Sn, and corners with 9 Sr.", "The formation energy is relative to fcc Sr (ferromagnetic in r²SCAN+rVV10, unlike the real metal; the moments lower that metal by about 8 meV per Sr atom), grey Sn and grey As.", "The crystal lies 30 meV per atom above another structure of this formula, one from the Materials Project in space group P2_1/c. That structure has a formation energy of −0.987 eV per atom and 29.5 Å³ per atom, and is listed with 36 atoms in its primitive cell. On its own mesh of k-points, that structure's gap is 0.9 eV in r²SCAN+rVV10 (a full calculation, which looks between those k-points, may find it up to 1 eV narrower, or closed). The Materials Project or the COD lists a sample in that space group.", "The relaxed crystal is itself among the listed phases, one built by analogy with a form of Sr₃Si₂As₄.", "No moments survive from a start with parallel spins.", "The band gap is direct, at Γ.", "At its size, the gap in r²SCAN+rVV10 is typically 20 to 40% too narrow, by our tests, and can be under half the real one."], "on_the_method": {"known_error": "On compounds with a large volume per atom in our tests, it missed measured formation enthalpies by 0.06 eV per atom and volumes by 1.7% on average. Its competing phases and elements may have used any of our builds. Put on one zero, their energies agreed within 0.13 meV per atom in nine of ten, but about one magnetic run in fifty ended in another state."}}, "run_times": {"relaxation_and_ground_state": ["The learned potential PET-MAD, first guess at the structure, which DFT may not use (18 atoms): 16 s on 4 vCPUs (AMD EPYC).", "r²SCAN+rVV10 single point, 2 runs (18 atoms): 10 s (3×3×3 k-mesh, spin-polarised) and 10 s (80 k-points) on 16 vCPUs (Intel Xeon).", "r²SCAN+rVV10 single point (18 atoms, 24 k-points): 12 s on 4 vCPUs (AMD EPYC).", "r²SCAN+rVV10 relaxation (18 atoms, 36 k-points, 8 steps): 27 s on 16 vCPUs (Intel Xeon).", "r²SCAN+rVV10 single point with band energies, 2 runs (18 atoms, 48 k-points): 23 s (bands at 25 k-points) and 36 s (bands at 91 k-points) on 16 vCPUs (Intel Xeon).", "r²SCAN+rVV10+SOC single point with band energies (18 atoms, 24 k-points, bands at 10 k-points): 17 s on 16 vCPUs (Intel Xeon).", "Together these used 35 vCPU-minutes."]}}